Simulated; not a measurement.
{"formula": "Na2HfSi2O7", "space_group": "P-1", "property": "point defect", "of": {"defect": "Si vacancy", "site": ["Si", "2i", 0.1867, 0.5606, 0.6643]}, "method": {"name": "r²SCAN supercell at one k-point, searched from several starting structures in PBEsol, corrected for its size, and set against HSE06's band edges", "program": "VASP 6.6.1, with our DFT code for the band edges and the permittivity, and pydefect 0.10.1 for the correction"}, "notes": ["The remaining notes are on the crystal's structure and ground state.", "The gap in r²SCAN is typically 20 to 30% too narrow, by our tests."], "caution": "Some of these results are doubtful; see the notes after them.", "structure": {"cell": {"a": 5.43, "b": 6.558, "c": 8.839, "alpha": 70.98, "beta": 87.72, "gamma": 86.04}, "sites": [["Na", "2i", 0.2399, 0.3875, 0.1057], ["Na", "2i", 0.2604, 0.1539, 0.5072], ["Hf", "2i", 0.2783, 0.7925, 0.2725], ["Si", "2i", 0.1867, 0.5606, 0.6643], ["Si", "2i", 0.2737, 0.8516, 0.8549], ["O", "2i", 0.0363, 0.0092, 0.7863], ["O", "2i", 0.0978, 0.5062, 0.326], ["O", "2i", 0.2196, 0.6139, 0.8348], ["O", "2i", 0.2167, 0.7804, 0.5138], ["O", "2i", 0.3218, 0.7849, 0.0438], ["O", "2i", 0.3879, 0.3713, 0.6627], ["O", "2i", 0.4738, 0.0701, 0.2463]], "relaxed_in": "r²SCAN", "starting_structure": "a calculated one from the Materials Cloud three-dimensional crystals database, as copied in the data set Massive Atomic Diversity"}, "values": {"stable_charges": null, "transition_levels": null, "formation_energy_with_fermi_level_at_valence_band_top_eV": null, "formation_energy_with_fermi_level_in_mid_gap_eV": null}, "ground_state": {"method": "r²SCAN", "program": "our DFT code", "energy_above_hull_meV_per_atom": 0, "magnetic_order": "none"}, "notes_on_the_results": {"notes": ["Charges from +4 to −4 were calculated, in a supercell of 96 atoms whose images lie 10.6 Å apart. There, at one mean-value k-point, away from Γ, VASP relaxed 75 defect structures with PBEsol, and then, with r²SCAN, the best at each charge that the defect held. A relaxation stops, often at its first step in the second functional, once it is predicted to gain under 4 meV more in the first or 8 meV in the second, and that gain is counted. One that runs out of steps may have up to 50 meV left. The size correction (after Kumagai and Oba) uses a static permittivity of 8.0 to 12.0 by axis. Of two sites it is on the one that is lowest at a charge of −4, by 0.47 eV in PBEsol. Its other charges were started only there, and on another site its levels may differ.", "The band edges are HSE06's, by our DFT code, 6.5 eV apart. Aligned by the mean electrostatic potential, HSE06's valence-band top lies 0.79 eV below r²SCAN's, and its conduction-band bottom 0.27 eV above r²SCAN's, whose gap is 5.41 eV with the supercell's settings. These values leave out spin–orbit coupling, which hardly changes the ground state's gap. Unless it is said below, a deep level stays put while those edges move, so its depth changes by that edge's shift.", "The defect's levels aren't settled, since at a charge of 0 a run didn't finish or didn't settle.", "The study goes on without counting those runs of the defect, so none of the numbers below is settled. As the Fermi level rises through the gap, the defect's charge goes from +3 to +2, then +1, then 0, then −1, then −2, then −4. (+3/+2) lies 0.86 eV above the valence-band top and 5.62 eV below the conduction-band bottom. (+2/+1) lies 0.89 eV above the valence-band top and 5.59 eV below the conduction-band bottom. (+1/0) lies 2.13 eV above the valence-band top and 4.35 eV below the conduction-band bottom. (0/−1) lies 2.70 eV above the valence-band top and 3.78 eV below the conduction-band bottom. (−1/−2) lies 2.82 eV above the valence-band top and 3.66 eV below the conduction-band bottom. (−2/−4) lies 3.37 eV above the valence-band top and 3.11 eV below the conduction-band bottom. It takes more than one electron at once (negative U), and there the charge −3 lies 0.14 eV higher.", "At a charge of −4, one Na atom nearby moves 2.7 Å, into the empty site, and then has 4 O at 2.11 to 2.23 Å. At a charge of −2, one Na atom nearby moves 2.9 Å, into the empty site, and then has 4 O at 2.17 to 2.52 Å, and two O have formed a bond of 1.49 Å. At a charge of −1, with one unpaired electron and 89% of the atoms' spin on two O, one Na atom nearby moves 2.8 Å, into the empty site, and then has 4 O at 2.20 to 2.40 Å, and two O have formed a bond of 1.35 Å. At a charge of 0, one O atom nearby moves 1.7 Å, into the empty site, and then has 2 O at 1.43 to 1.47 Å. At a charge of +1, with one unpaired electron and 64% of the atoms' spin on two O, one O atom nearby moves 1.8 Å, into the empty site, and then has 2 O at 1.38 to 1.42 Å.", "Formation energy, not settled: 4.86 eV with the Fermi level in mid-gap (1.94 eV at the valence-band top and −7.82 eV at the conduction-band bottom), under the conditions of growth that favour the defect most, with a chemical potential, counted from the element at 0 K, of −7.22 eV for Si, in equilibrium with O₂ gas at 1000 K and 1 bar and solid Na₄Hf₂Si₃O₁₂ from the Materials Project. Under the conditions that favour it least, it costs 7.22 eV more. Where the energy is below zero, the defect would form until it had moved the Fermi level.", "At a charge of −3 the defect can capture an electron from the conduction-band bottom, which frees 3.24 eV. Its luminescence isn't settled, since its levels aren't, so these numbers are only for information. The atoms then move, by 5.5 amu^½ Å in mass-weighted distance, and give 1.64 eV to phonons, so the emission peaks at 1.60 eV. Of that relaxation, 0.51 eV is the correction for the cell's size, mostly for the ions' polarisation beyond it. The motion and its forces are only those within the cell. By the forces that set off that motion, the phonons' mean energy is 66 meV, and so the Huang–Rhys factor is 25. That makes the band 0.77 eV wide at half its height in the cold, and 0.84 eV at 300 K. The two states' parabolas cross 0.39 eV up, which is the classical barrier to capture without light. Any error in HSE06's gap passes into these energies. This capture is at the level (−3/−4), 3.24 eV above the valence-band top and 3.24 eV below the conduction-band bottom. That isn't among the levels above, since the state at a charge of −3 misses being stable by 0.14 eV where it comes nearest. In that state, with one unpaired electron and 81% of the atoms' spin on one O, one Na atom nearby moves 2.7 Å, into the empty site, and then has 4 O at 2.14 to 2.19 Å.", "At a charge of +2 and 0 at least one starting structure didn't settle, or rearranged the whole cell, and is left out. At a charge of −2 or above, the vacancy's holes can bond the anions around it in many ways. So further starting structures brought those anions together, or moved one towards the empty site. The most promising new structures, if any, were also relaxed in r²SCAN, and count where it finds them clearly lower. A still lower one isn't ruled out.", "At a charge of −4, −2 and −1 it has in effect become Na on Si's site beside a vacancy of Na. No barrier to that change was calculated, so a plain vacancy may persist, with other levels. Only the nearest neighbours are listed, so longer bonds may be left out."], "on_the_method": {"known_error": "This sort of defect wasn't checked systematically, but donors' levels deeper than 0.1 eV were 0.4 eV from measured ones on average, and anion vacancies' 0.6 eV; formation energies were 0.5 eV off for Schottky and Frenkel pairs, nearly all in halides, and a like calculation of neutral oxygen vacancies was 0.8 eV off."}}, "run_times": {"this_property": ["Our DFT code, r²SCAN single point (24 atoms, 45 k-points): 7 s on 16 vCPUs (AMD EPYC).", "Our DFT code, HSE06 single point (24 atoms, 18 k-points): 53 s on 16 vCPUs (AMD EPYC).", "Our DFT code, r²SCAN single point with band energies (24 atoms, 72 k-points, bands at 4 k-points): 9 s on 16 vCPUs (AMD EPYC).", "Our DFT code, r²SCAN DFPT Γ-point phonons, permittivity and Born charges with their ground state (24 atoms, 45 k-points, further k-points of its own for the field's response): 70 s on 16 vCPUs (AMD EPYC).", "pydefect, finite-size charge corrections, 70 runs: 2 to 5 s each on 4 vCPUs, summing to 3.4 min.", "Its runs, timed or not, include those on the perfect crystal, and any on an element, but not those behind its hull of competing phases."]}}